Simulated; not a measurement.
{"material": "amorphous SiO₂/largely crystalline HfO₂ with an oxide layer of 50% Cs and 50% Nb", "family": "dipole layers between amorphous silica and largely crystalline hafnia", "design": {"dopant": "Cs", "codopant": "Nb", "share": 50}, "added_cations_1e14_per_cm2": {"Cs": 3.63, "Nb": 3.63}, "method": "Learned potentials made this structure. NEP89 quenched the two films, and PET-MAD relaxed them, and then, with every mass set to 25 u, melted the middle of the stack at 5000 K, held it at 3200 K for 4.5 ps, cooled it to 1400 K in 9 ps and then to 100 K, and relaxed it. r²SCAN at 500 eV (PAW, Γ point, dipole correction) then relaxed it for up to 12 steps, towards 0.12 eV/Å. Atoms tagged 0 stayed where the potentials put them, and those tagged 2 moved as one body. The undoped stacks' and crystalline oxides' values were calculated beforehand in the DFT code, with the same PAW files. A threshold shift is the vacuum step of a blank, which is the same stack with a layer of HfO₂, less this stack's.", "check_against_measurements": "This method missed its check: for six elements, differences between mean shifts were 0.32 V off, where 0.25 was allowed and predicting no change gives 0.44. That supports a large change's direction, and not its size. The other quantities are unchecked. No measured shift was compared for Cs. No measured shift was compared for Nb.", "limits": "There is no silicon channel, gate metal or fixed charge, and the layer was put at the interface by hand. The potentials have no explicit long-range electrostatics. PET-MAD's energies favour large dipoles more than r²SCAN's do, so it probably exaggerates differences between layers. The slab's free faces can set its gap. The melt's height is fixed by an assumed volume for each oxide, which the added thickness mostly repeats.", "note": "This is one small glass. Its step scatters from glass to glass by 0.6 to 1.2 V, depending on the layer, so only the mean of many is a prediction. A state's shares are as the DFT code divides it among the atoms, and another division would give other shares.", "zero_of_the_shifts": "The blank only adds HfO₂ to HfO₂, which should shift nothing, yet its vacuum step lies 0.26 ± 0.05 V from that of the stack with no layer, for an unknown cause. So the zero of these shifts is unsure by about that much, and those from the blank were mostly more negative than the measured ones.", "threshold_shift_of_all_cells_V": {"mean": -1.12, "standard_error": 0.103, "cells": 126, "mean_from_the_stack_with_no_layer": -0.86}, "r2SCAN": {"vacuum_step_hafnia_less_silica_eV": -1.298, "slab_gap_eV": 3.52, "highest_filled_state_shares": {"O": 0.95, "Si": 0.0, "Hf": 0.05, "Cs": 0.0, "Nb": 0.0}, "lowest_empty_state_shares": {"O": 0.32, "Si": 0.0, "Hf": 0.03, "Cs": 0.0, "Nb": 0.64}, "threshold_shift_V": 0.208, "largest_force_left_eV_per_angstrom": 0.094, "dopants": {"Cs": {"effective_coordination_number": 6.38, "oxygen_bond_angstrom": 3.178, "share_of_its_oxygens_on_Si": 0.58, "share_of_its_oxygens_on_Hf": 0.21}, "Nb": {"effective_coordination_number": 4.43, "oxygen_bond_angstrom": 1.905, "share_of_its_oxygens_on_Si": 0.0, "share_of_its_oxygens_on_Hf": 0.69}}, "Si_O_Si_bridges": 47, "oxygens_on_one_Si": 2, "O_O_bonds": 0}, "structure_from_the_learned_potentials": {"cell_angstrom": [10.5, 10.5, 30.0], "elements": "O O O Si O O Si Si O O O O O O Si O O Si Si O O O Si O O Si Si Si Si O O O Si Si O O O O O O O O O Si O Si O O O O O O Si Si Si O Si O Si O Si O O Si O Si Si O O O O O O O Hf Hf O O O Hf O O O Hf O Hf Hf O O O O Hf O Hf O O Hf O Hf O Hf O O Hf O Hf O O O O O O Hf O O O O Hf Hf Hf O O O O O Hf O Hf O O O Hf Hf Hf O O Hf O Hf O O O O O Cs Cs O Nb O Cs O Nb O O Nb Nb O O O O O O Cs O", "tags": "01010100010011000111100111110000001010000111001100110011100000001111001121211112211112222111111121111222212212222111221122211112121121122122112111111111111111111111", "positions_angstrom": [[1.491, 1.993, 8.656], [2.31, 4.083, 10.058], [9.067, 2.102, 5.15], [4.639, 9.182, 11.583], [9.126, 8.83, 7.307], [2.442, 5.629, 12.118], [10.117, 4.784, 8.031], [3.852, 3.66, 6.319], [1.049, 8.034, 7.374], [4.689, 8.762, 10.016], [8.272, 7.332, 5.307], [5.706, 0.946, 7.877], [7.197, 2.147, 9.611], [0.29, 10.15, 8.902], [5.2, 6.271, 6.933], [8.322, 10.027, 5.112], [3.523, 3.583, 7.879], [0.739, 0.978, 9.676], [2.074, 4.099, 11.65], [0.479, 3.821, 11.924], [8.958, 9.162, 11.539], [2.605, 4.09, 5.406], [10.39, 8.672, 8.31], [1.732, 0.666, 10.94], [9.065, 6.525, 11.83], [7.114, 2.364, 11.254], [7.538, 9.889, 11.235], [9.844, 3.441, 10.794], [1.323, 4.971, 5.781], [8.034, 4.657, 5.504], [4.728, 7.453, 5.927], [4.507, 6.543, 8.381], [7.152, 0.854, 8.628], [3.943, 8.838, 6.223], [2.576, 7.289, 9.945], [4.949, 4.838, 6.229], [9.975, 4.552, 9.611], [9.481, 3.463, 7.327], [6.614, 1.457, 5.431], [8.233, 0.871, 7.409], [0.058, 4.29, 5.041], [7.325, 10.053, 9.61], [2.834, 2.746, 12.258], [3.783, 7.862, 9.025], [1.112, 4.947, 7.409], [1.286, 8.006, 5.762], [10.041, 1.895, 10.282], [3.769, 1.916, 9.943], [4.82, 10.1, 5.797], [6.773, 6.34, 7.194], [8.419, 3.394, 11.537], [10.06, 7.758, 9.595], [9.26, 3.594, 5.71], [5.319, 1.043, 6.286], [2.79, 2.882, 9.08], [3.607, 8.067, 12.236], [3.16, 1.374, 11.351], [9.29, 6.03, 7.392], [9.034, 8.709, 5.683], [0.013, 8.662, 5.033], [8.076, 6.075, 6.31], [2.578, 8.879, 5.373], [1.52, 6.485, 5.284], [8.101, 0.973, 5.786], [6.241, 9.108, 11.936], [2.349, 7.205, 11.571], [9.826, 7.748, 11.235], [0.888, 7.833, 11.886], [3.565, 8.89, 7.802], [4.25, 2.17, 5.89], [4.116, 0.197, 11.94], [7.561, 0.88, 11.877], [6.976, 5.373, 24.26], [10.104, 3.867, 20.386], [4.264, 5.61, 24.36], [4.933, 9.004, 20.838], [1.713, 0.068, 14.06], [3.45, 9.52, 22.26], [8.1, 9.765, 18.506], [4.38, 1.707, 24.4], [8.288, 0.258, 24.402], [2.395, 2.001, 18.503], [7.553, 4.068, 21.116], [8.868, 8.995, 20.335], [0.558, 5.613, 18.666], [7.045, 7.3, 23.574], [1.482, 3.566, 22.791], [5.342, 7.323, 24.793], [0.062, 3.49, 24.379], [4.705, 0.387, 20.106], [2.173, 0.773, 20.786], [1.193, 3.718, 19.095], [0.026, 8.824, 18.57], [1.175, 0.337, 18.998], [8.282, 1.415, 22.095], [3.237, 4.396, 18.802], [9.638, 9.081, 24.195], [2.3, 3.633, 20.902], [3.907, 5.383, 20.652], [1.054, 0.236, 16.886], [9.246, 2.04, 20.403], [8.104, 8.058, 24.966], [8.391, 6.183, 22.429], [9.254, 5.11, 23.954], [5.771, 1.957, 22.966], [3.717, 2.099, 19.96], [2.794, 2.117, 23.318], [4.974, 5.397, 22.545], [6.924, 10.032, 20.76], [2.41, 5.023, 23.797], [3.058, 10.499, 24.559], [8.563, 9.014, 22.485], [6.466, 3.879, 22.812], [2.687, 9.216, 18.864], [2.066, 6.453, 21.068], [10.077, 0.144, 20.376], [10.337, 6.77, 24.44], [4.253, 8.937, 24.029], [6.82, 6.712, 18.243], [6.308, 0.379, 18.805], [4.711, 3.658, 24.874], [5.572, 0.018, 24.52], [8.099, 3.297, 23.858], [0.047, 8.442, 15.61], [10.217, 7.412, 20.722], [9.049, 5.656, 20.535], [8.457, 10.31, 15.896], [9.465, 1.802, 23.736], [5.619, 8.516, 18.948], [0.286, 0.352, 24.347], [5.877, 4.568, 17.262], [6.451, 3.749, 19.207], [6.908, 0.117, 22.894], [1.334, 7.32, 19.322], [8.031, 5.091, 18.76], [2.957, 7.35, 24.255], [1.767, 0.221, 22.826], [10.494, 2.063, 18.752], [1.374, 6.828, 23.048], [5.878, 8.771, 22.626], [0.336, 1.901, 22.246], [0.137, 5.163, 22.435], [0.916, 8.797, 23.163], [8.097, 7.492, 16.829], [6.48, 5.781, 10.918], [9.702, 1.403, 13.809], [5.058, 10.257, 17.25], [1.551, 9.605, 15.525], [3.245, 4.779, 15.895], [4.814, 2.194, 14.871], [3.043, 6.864, 18.223], [4.115, 5.351, 17.3], [7.637, 1.98, 19.234], [5.018, 3.506, 20.817], [4.103, 8.664, 17.583], [9.115, 9.055, 16.924], [5.266, 2.206, 18.523], [5.154, 7.088, 16.918], [7.797, 7.299, 19.927], [5.854, 2.985, 11.914], [5.475, 5.64, 19.422], [3.182, 8.708, 15.894], [9.901, 5.825, 14.5], [4.357, 7.237, 21.019]]}, "structure_after_r2SCAN": {"cell_angstrom": [10.5, 10.5, 30.0], "elements": "O O O Si O O Si Si O O O O O O Si O O Si Si O O O Si O O Si Si Si Si O O O Si Si O O O O O O O O O Si O Si O O O O O O Si Si Si O Si O Si O Si O O Si O Si Si O O O O O O O Hf Hf O O O Hf O O O Hf O Hf Hf O O O O Hf O Hf O O Hf O Hf O Hf O O Hf O Hf O O O O O O Hf O O O O Hf Hf Hf O O O O O Hf O Hf O O O Hf Hf Hf O O Hf O Hf O O O O O Cs Cs O Nb O Cs O Nb O O Nb Nb O O O O O O Cs O", "tags": "01010100010011000111100111110000001010000111001100110011100000001111001121211112211112222111111121111222212212222111221122211112121121122122112111111111111111111111", "positions_angstrom": [[1.491, 1.993, 8.656], [2.32, 4.102, 10.041], [9.067, 2.102, 5.15], [4.689, 9.175, 11.551], [9.126, 8.83, 7.307], [2.483, 5.64, 12.106], [10.117, 4.784, 8.031], [3.852, 3.66, 6.319], [1.049, 8.034, 7.374], [4.73, 8.744, 9.999], [8.272, 7.332, 5.307], [5.706, 0.946, 7.877], [7.212, 2.136, 9.622], [0.292, 10.146, 8.919], [5.2, 6.271, 6.933], [8.322, 10.027, 5.112], [3.523, 3.583, 7.879], [0.756, 0.978, 9.679], [2.102, 4.106, 11.629], [0.51, 3.839, 11.914], [8.981, 9.132, 11.522], [2.605, 4.09, 5.406], [10.39, 8.672, 8.31], [1.779, 0.661, 10.928], [9.106, 6.488, 11.851], [7.157, 2.345, 11.264], [7.568, 9.872, 11.223], [9.852, 3.459, 10.801], [1.323, 4.971, 5.781], [8.034, 4.657, 5.504], [4.728, 7.453, 5.927], [4.507, 6.543, 8.381], [7.152, 0.854, 8.628], [3.943, 8.838, 6.223], [2.59, 7.313, 9.939], [4.949, 4.838, 6.229], [9.995, 4.548, 9.61], [9.481, 3.463, 7.327], [6.614, 1.457, 5.431], [8.233, 0.871, 7.409], [0.058, 4.29, 5.041], [7.334, 10.049, 9.604], [2.861, 2.755, 12.236], [3.81, 7.858, 9.018], [1.112, 4.947, 7.409], [1.286, 8.006, 5.762], [10.073, 1.903, 10.305], [3.786, 1.941, 9.926], [4.82, 10.1, 5.797], [6.773, 6.34, 7.194], [8.44, 3.385, 11.56], [10.077, 7.741, 9.586], [9.26, 3.594, 5.71], [5.319, 1.043, 6.286], [2.788, 2.888, 9.074], [3.632, 8.078, 12.231], [3.216, 1.38, 11.34], [9.29, 6.03, 7.392], [9.034, 8.709, 5.683], [0.013, 8.662, 5.033], [8.076, 6.075, 6.31], [2.578, 8.879, 5.373], [1.52, 6.485, 5.284], [8.101, 0.973, 5.786], [6.281, 9.086, 11.939], [2.367, 7.221, 11.552], [9.833, 7.711, 11.222], [0.904, 7.832, 11.871], [3.565, 8.89, 7.802], [4.25, 2.17, 5.89], [4.222, 0.208, 11.834], [7.622, 0.858, 11.871], [8.159, 5.226, 24.044], [11.257, 3.726, 20.186], [5.447, 5.463, 24.144], [6.11, 8.877, 20.626], [2.444, 0.018, 13.883], [4.632, 9.375, 22.043], [9.292, 9.647, 18.306], [5.564, 1.56, 24.183], [9.471, 0.112, 24.186], [3.551, 1.852, 18.261], [8.709, 3.927, 20.886], [10.054, 8.844, 20.149], [1.663, 5.475, 18.497], [8.229, 7.154, 23.357], [2.665, 3.419, 22.574], [6.526, 7.176, 24.576], [1.245, 3.344, 24.163], [5.885, 0.255, 19.878], [3.346, 0.628, 20.564], [2.344, 3.586, 18.897], [1.188, 8.648, 18.428], [2.313, 0.188, 18.808], [9.452, 1.277, 21.885], [4.345, 4.323, 18.549], [10.822, 8.934, 23.979], [3.476, 3.485, 20.673], [5.083, 5.239, 20.449], [1.955, 0.012, 16.713], [10.392, 1.909, 20.191], [9.288, 7.912, 24.75], [9.574, 6.036, 22.212], [10.437, 4.963, 23.737], [6.954, 1.81, 22.75], [4.884, 1.946, 19.714], [3.978, 1.97, 23.101], [6.157, 5.25, 22.329], [8.101, 9.892, 20.541], [3.593, 4.876, 23.58], [4.242, 10.352, 24.343], [9.746, 8.867, 22.268], [7.649, 3.732, 22.595], [3.875, 9.138, 18.604], [3.249, 6.298, 20.833], [11.239, 0.01, 20.184], [11.52, 6.623, 24.223], [5.437, 8.79, 23.813], [7.953, 6.632, 18.073], [7.484, 0.246, 18.578], [5.894, 3.511, 24.658], [6.755, -0.129, 24.303], [9.282, 3.15, 23.642], [1.184, 8.174, 15.454], [11.39, 7.262, 20.547], [10.216, 5.517, 20.314], [9.575, 10.084, 15.669], [10.648, 1.655, 23.52], [6.766, 8.419, 18.712], [1.469, 0.206, 24.13], [7.009, 4.419, 17.017], [7.599, 3.617, 18.962], [8.091, -0.03, 22.677], [2.495, 7.156, 19.097], [9.159, 4.985, 18.545], [4.14, 7.204, 24.039], [2.951, 0.074, 22.61], [11.664, 1.926, 18.564], [2.557, 6.681, 22.832], [7.062, 8.624, 22.41], [1.515, 1.763, 22.03], [1.325, 5.014, 22.223], [2.099, 8.65, 22.946], [9.239, 7.355, 16.673], [6.302, 5.734, 12.511], [10.255, 1.052, 13.415], [6.273, 10.143, 17.001], [2.536, 9.481, 15.3], [4.489, 4.73, 15.575], [5.306, 1.838, 14.838], [4.142, 6.795, 17.873], [5.276, 5.247, 17.05], [8.8, 1.857, 19.0], [6.171, 3.365, 20.565], [5.248, 8.581, 17.308], [10.278, 8.913, 16.749], [6.418, 2.071, 18.283], [6.304, 6.994, 16.67], [8.942, 7.178, 19.751], [5.89, 2.904, 11.97], [6.6, 5.507, 19.16], [4.3, 8.839, 15.642], [10.291, 5.724, 14.391], [5.543, 7.097, 20.762]]}, "run_times": ["melt and quench of 2 cells with the learned potential PET-MAD, 64 runs (164 atoms): 2,175 to 7,073 s each on 4 vCPUs (AMD EPYC, Intel Xeon).", "r²SCAN relaxation, 127 runs (164 atoms): 113 to 1,420 s each on 16 vCPUs (AMD EPYC, Intel Xeon).", "HSE06 single point, 4 runs (164 atoms): 481 to 994 s each on 16 vCPUs (AMD EPYC, Intel Xeon)."]}